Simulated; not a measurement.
{"reaction": "Se(NHtBu)2 → Se(NH2)(NHtBu) + Me2C=CH2", "what": "Loss of an alkene from NHtBu in bis(tert-butylamido)selenium, in the gas", "ligands": {"NHtBu": "tert-butylamido", "NH2": "amido"}, "about": "Each species is calculated as one uncharged molecule in vacuum, in its lowest form found, whatever its form in a real solid, liquid or vapour. Molecules are chosen to fill series, and some have never been made.", "series": ["Loss of an alkene from NHtBu in M(NHtBu)2, in the gas", "Loss of an alkene from X in SeX2, in the gas"], "method": {"program": "The DFT code, in Gaussian basis sets, with all electrons and scalar relativity (X2C).", "structures": "Shapes, conformers and spins were searched with the learned potential OrbMol-v2. The lowest few of each spin were then relaxed in PBE0-D3(BJ), which also gave the harmonic vibrations. That used x2c-TZVPPall on C and H, and the energies' basis on other atoms.", "energies": "Single points on those structures, each with a search for lower electronic states, in x2c-TZVPPall (quadruple zeta from K on) with added diffuse functions, and with no counterpoise correction. Open shells are unrestricted, and so is a singlet where that lowers it. Each species has the spin that is lowest in ωB97M-V, which is the main method. ωB97M(2) is a double hybrid.", "CCSD(T)": "On restricted Hartree–Fock orbitals, in x2c-TZVPPall, plus MP2's change on going to x2c-QZVPPall with added diffuse functions. Hf to Hg instead have cc-pwCVTZ-PP and cc-pwCVQZ-PP, with core potentials. The valence is correlated, with any shells just under it, and the rest is frozen. It isn't extrapolated to a complete basis.", "thermal_terms": "An ideal gas at 1 bar, of rigid rotors with PBE0-D3(BJ)'s unscaled harmonic vibrations. The entropy of modes under about 100 cm⁻¹ is damped by Grimme's formula. Only one conformer counts, so entropies and free energies of floppy molecules are rough. All the methods share these terms, and the spin–orbit shift.", "charges_and_bond_orders": "Intrinsic charges and spin populations come from the DFT code's own form of intrinsic atomic orbitals, and bond orders are Wiberg–Mayer indices in similar orbitals.", "spin_orbit_coupling": "Only degenerate radicals' first-order lowering is counted, from their PBE0 orbitals, or for a free atom from the DFT code's built-in PBE atom."}, "check_against_measurements": "This kind of step is unchecked, as the check had no such case. On 16 measured enthalpies of reductive elimination (of H2, CH4, SiH4 or a halogen, mostly from groups 13 and 14), ωB97M-V is off by a mean of 11 kJ/mol (3.7%), and passes the marks that were set beforehand.", "check_of_the_search": "Of 139 random reactions that were searched again, with 2.5 times the effort and other random starts, 0 of 263 species and 2 of 32 saddles came out over 4 kJ/mol lower. The largest fall in a barrier was 41 kJ/mol (13%). The reaction enthalpies moved by a mean of 0.1 kJ/mol (0.04%). That leaves out 1 whose repeat hadn't ended.", "products_less_reactants": {"enthalpy_at_298_K_kJ_per_mol": {"ωB97M-V": 72.5, "PBE0-D3(BJ)": 78.5, "r²SCAN-D4": 72.1, "ωB97M(2)": 77.1, "CCSD(T)": 74.3}, "agreement": "The 5 values agree on its sign. They span 6 kJ/mol, or 9% of ωB97M-V's.", "its_parts_kJ_per_mol": {"ωB97M-V electronic energy": 80.9, "spin–orbit shift": 0.0, "PBE0-D3(BJ) zero-point energy": -10.7, "heating to 298 K": 2.3}, "PBE0-D3(BJ)_entropy_at_298_K_J_per_mol_K": 198, "ωB97M-V_Gibbs_energy_at_1_bar_kJ_per_mol": {"298 K": 13, "500 K": -28, "700 K": -69}, "D3(BJ)_dispersion's_part_of_PBE0's_value_kJ_per_mol": 20.4}, "barrier": {"path": "One step, in the reactant's spin, in which a hydrogen moves from the alkyl group's second carbon to the ligand's donor atom, whose bond to that group breaks. No other mechanism was searched, and one may be faster.", "search": "It's the lowest found in 40 tries with the learned potential OrbMol-v2, refined in PBE0-D3(BJ). Only the potential's own saddle, which lies close by, was followed downhill to both sides.", "check_against_measurements": "This kind of step is unchecked, as the check had no such case. A check on 9 measured activation energies (of β-hydride elimination from alkyls of B, Al and Ga, and of the decay of SiH4, Si2H6 and GeH4) missed its marks, as only 5 gave a saddle in PBE0. With ωB97M-V added for such saddles, 9 of the same cases give one, and ωB97M-V is off by a mean of 10 kJ/mol (6.3%), and most on Si2H6, whose saddle lies under its products. Its changes between like molecules are 83% off, and too few are clear for a verdict.", "from_the_separate_reactants_to_the_saddle_without_tunnelling": {"enthalpy_at_298_K_kJ_per_mol": {"ωB97M-V": 288.8, "PBE0-D3(BJ)": 262.6, "r²SCAN-D4": 242.8, "ωB97M(2)": 285.1, "CCSD(T)": 274.3}, "agreement": "The 5 values agree on its sign. They span 46 kJ/mol, or 16% of ωB97M-V's.", "its_parts_kJ_per_mol": {"ωB97M-V electronic energy": 304.0, "spin–orbit shift": 0.0, "PBE0-D3(BJ) zero-point energy": -15.4, "heating to 298 K": 0.1}, "PBE0-D3(BJ)_entropy_at_298_K_J_per_mol_K": 7, "ωB97M-V_Gibbs_energy_at_1_bar_kJ_per_mol": {"298 K": 287, "500 K": 286, "700 K": 284}, "D3(BJ)_dispersion's_part_of_PBE0's_value_kJ_per_mol": -0.9}, "saddle_in_PBE0-D3(BJ)": {"imaginary_wavenumber_cm⁻¹": 1079, "breaking": [{"bond": "C–H", "length_Å": 1.711, "order": 0.26}, {"bond": "N–C", "length_Å": 1.572, "order": 0.83}], "forming": [{"bond": "N–H", "length_Å": 1.138, "order": 0.61}], "moving_hydrogen's_intrinsic_charge_e": 0.28, "centre's_intrinsic_charge_e": 0.31, "atoms_Å": "Se 0.000 0.000 0.000; C -0.327 1.639 -2.933; C -1.132 2.034 -1.700; C -1.304 3.547 -1.656; C -2.494 1.357 -1.730; N -0.455 1.680 -0.442; H -0.224 0.555 -2.995; H 0.673 2.077 -2.913; H -0.829 1.980 -3.841; H -1.869 3.845 -0.771; H -0.333 4.050 -1.634; H -1.837 3.894 -2.542; H -3.095 1.668 -0.874; H -3.026 1.616 -2.647; H -2.384 0.272 -1.696; H 0.245 2.353 -0.164; C 3.705 -0.014 -2.072; C 3.117 0.180 -0.730; C 3.009 1.632 -0.317; C 3.625 -0.695 0.398; N 1.676 -0.295 -1.142; H 2.003 -0.111 -2.217; H 4.106 0.863 -2.570; H 4.264 -0.930 -2.238; H 4.006 2.015 -0.096; H 2.593 2.233 -1.128; H 2.390 1.753 0.576; H 2.962 -0.663 1.267; H 4.611 -0.352 0.711; H 3.724 -1.733 0.070; H 1.731 -1.317 -1.133"}}, "rates": {"method": "Transition-state theory for this one path, with no tunnelling or recrossing. It's capped where the step or its reverse would outrun the collisions of hard spheres 5 Å across. It's the forward rate alone, in the high-pressure limit, so a small molecule at a reactor's pressure can be far slower, and a surface far faster. The rates aren't checked against measurements, and an error of 10 kJ/mol changes one 8-fold at 300 °C. The methods share their entropies, whose error can be tenfold too, and isn't in the spread.", "200 °C": {"log10_of_the_rate_per_s": {"ωB97M-V": -18.6, "PBE0-D3(BJ)": -15.7, "r²SCAN-D4": -13.5, "ωB97M(2)": -18.1, "CCSD(T)": -17.0}, "spread_across_methods_in_powers_of_ten": 5.1, "in_ωB97M-V": {"set_by": "the saddle", "ΔH_kJ_per_mol": 289, "log10_of_the_prefactor_of_exp(−ΔH/RT)_per_s": 13.3}}, "300 °C": {"log10_of_the_rate_per_s": {"ωB97M-V": -12.9, "PBE0-D3(BJ)": -10.5, "r²SCAN-D4": -8.7, "ωB97M(2)": -12.6, "CCSD(T)": -11.6}, "spread_across_methods_in_powers_of_ten": 4.2, "in_ωB97M-V": {"set_by": "the saddle", "ΔH_kJ_per_mol": 289, "log10_of_the_prefactor_of_exp(−ΔH/RT)_per_s": 13.4}}, "400 °C": {"log10_of_the_rate_per_s": {"ωB97M-V": -8.9, "PBE0-D3(BJ)": -6.9, "r²SCAN-D4": -5.4, "ωB97M(2)": -8.6, "CCSD(T)": -7.8}, "spread_across_methods_in_powers_of_ten": 3.6, "in_ωB97M-V": {"set_by": "the saddle", "ΔH_kJ_per_mol": 289, "log10_of_the_prefactor_of_exp(−ΔH/RT)_per_s": 13.5}}}, "species": [{"species": "Se(NHtBu)2", "name": "bis(tert-butylamido)selenium", "formula": "C8H20N2Se", "spin": "singlet", "starts_relaxed": {"by the learned potential": 36, "by DFT, until clearly higher": 2}, "in_PBE0-D3(BJ)": {"bonds_to_the_centre": [{"ligand": "NHtBu", "count": 2, "distances_Å": {"Se–N": 1.829}, "bond_order": 0.95, "relaxed_force_constant_N_per_m": 269, "ligand's_intrinsic_charge_e": -0.22}], "angles_degrees": {"N–Se–N": [111]}, "centre's_charge_e": {"intrinsic": 0.44, "Bader": 0.74}, "dipole_moment_D": 2.33, "highest_filled_level_eV": -6.13, "orbital_gap_eV": 5.82, "zero_point_energy_kJ_per_mol": 727.6, "entropy_at_298_K_J_per_mol_K": 495, "strongest_harmonic_infrared_bands_[cm⁻¹,km/mol]": [[491, 127], [1250, 146], [3041, 90], [3127, 96], [3136, 99]], "atoms_Å": "Se 0.000 0.000 0.000; C -1.081 3.115 -0.619; C -1.232 2.023 -1.669; C -2.533 2.220 -2.438; C -0.052 2.082 -2.639; N -1.356 0.728 -0.989; H -0.187 2.946 -0.018; H -1.945 3.121 0.047; H -0.994 4.094 -1.094; H -2.653 1.449 -3.205; H -3.387 2.171 -1.762; H -2.540 3.190 -2.937; H -0.104 1.274 -3.371; H -0.043 3.032 -3.178; H 0.892 2.002 -2.096; H -1.833 0.040 -1.553; C 2.388 -2.138 -2.648; C 1.133 -1.968 -1.800; C 1.043 -3.092 -0.779; C -0.101 -1.997 -2.702; N 1.297 -0.695 -1.087; H 3.280 -2.110 -2.021; H 2.366 -3.092 -3.178; H 2.465 -1.343 -3.396; H 0.928 -4.056 -1.279; H 1.943 -3.119 -0.164; H 0.184 -2.944 -0.122; H -1.012 -1.935 -2.103; H -0.141 -2.929 -3.269; H -0.090 -1.166 -3.410; H 1.741 0.011 -1.656"}}, {"species": "Se(NH2)(NHtBu)", "name": "amido(tert-butylamido)selenium", "formula": "C4H12N2Se", "spin": "singlet", "starts_relaxed": {"by the learned potential": 32, "by DFT, until clearly higher": 3}, "in_PBE0-D3(BJ)": {"bonds_to_the_centre": [{"ligand": "NH2", "count": 1, "distances_Å": {"Se–N": 1.828}, "bond_order": 0.98, "relaxed_force_constant_N_per_m": 282, "ligand's_intrinsic_charge_e": -0.21}, {"ligand": "NHtBu", "count": 1, "distances_Å": {"Se–N": 1.839}, "bond_order": 0.94, "relaxed_force_constant_N_per_m": 254, "ligand's_intrinsic_charge_e": -0.22}], "angles_degrees": {"N–Se–N": [103]}, "centre's_charge_e": {"intrinsic": 0.43, "Bader": 0.72}, "dipole_moment_D": 2.08, "highest_filled_level_eV": -6.31, "orbital_gap_eV": 6.0, "zero_point_energy_kJ_per_mol": 433.6, "entropy_at_298_K_J_per_mol_K": 404, "strongest_harmonic_infrared_bands_[cm⁻¹,km/mol]": [[518, 45], [600, 144], [1252, 57], [3040, 52], [3118, 49]], "atoms_Å": "Se 0.000 0.000 0.000; N 0.530 -1.285 -1.188; H 1.246 -0.934 -1.810; H -0.251 -1.625 -1.733; C -2.646 2.010 0.178; C -2.049 1.640 -1.178; C -2.184 2.815 -2.140; C -2.764 0.423 -1.746; N -0.611 1.346 -1.094; H -2.532 1.182 0.882; H -3.711 2.237 0.093; H -2.144 2.887 0.594; H -1.765 2.563 -3.115; H -3.234 3.084 -2.270; H -1.661 3.695 -1.756; H -2.360 0.168 -2.727; H -3.832 0.621 -1.849; H -2.643 -0.436 -1.083; H -0.066 2.184 -0.942"}}, {"species": "Me2C=CH2", "name": "isobutene", "formula": "C4H8", "smiles": "C=C(C)C", "spin": "singlet"}], "run_times": ["search over shapes, conformers and spins, with the learned potential OrbMol-v2, 3 runs (12 to 31 atoms): 18 to 302 s each on 4 vCPUs (AMD EPYC, Intel Xeon).", "PBE0-D3(BJ) relaxations and vibrations, in the DFT code (31 atoms): 523 s on 16 vCPUs (AMD EPYC).", "single points in four functionals, with PBE0's charges and bond orders, in the DFT code, 2 runs (31 atoms): 140 to 156 s each on 16 vCPUs (AMD EPYC).", "PBE0-D3(BJ) relaxations and vibrations, in the DFT code (19 atoms): 254 s on 8 vCPUs (AMD EPYC).", "single points in four functionals, with PBE0's charges and bond orders, in the DFT code (19 atoms): 109 s on 8 vCPUs (AMD EPYC).", "PBE0-D3(BJ) relaxations and vibrations, in the DFT code (12 atoms): 16 s on 4 vCPUs (AMD EPYC).", "single points in four functionals, with PBE0's charges and bond orders, in the DFT code (12 atoms): 53 s on 4 vCPUs (AMD EPYC).", "CCSD(T) in a triple-zeta basis, and MP2 in a quadruple-zeta one, in the DFT code, 2 runs (31 atoms): 56 to 59 s each on one H200.", "CCSD(T) in a triple-zeta basis, and MP2 in a quadruple-zeta one, in the DFT code (19 atoms): 273 s on 16 vCPUs (AMD EPYC).", "CCSD(T) in a triple-zeta basis, and MP2 in a quadruple-zeta one, in the DFT code (12 atoms): 16 s on 8 vCPUs (AMD EPYC).", "search for the saddle point, with the learned potential OrbMol-v2 (31 atoms): 1,128 s on 4 vCPUs (AMD EPYC).", "PBE0-D3(BJ) saddle search and vibrations, in the DFT code (31 atoms): 202 s on 16 vCPUs (AMD EPYC)."]}